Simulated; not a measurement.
{"formula": "Mn(N2H5)Cl3·2H2O", "space_group": "P2_1/c", "property": "orbital make-up of the electronic states", "method": {"name": "r²SCAN+U+rVV10 (U = 1.7 eV on Mn), with Löwdin's projections of the states", "program": "our DFT code", "known_error": "In our tests on eleven compounds of Cr to Ni, VASP's U, which acts on other orbitals than our DFT code's, gave the d states 1 to 9 points more of the valence edge, in one made the lowest empty state another band's, and moved the d states' centre up by up to 0.4 eV and the anion's p down by up to 0.6 in the five where those were compared, while another choice of orbitals often changes a share by 10 to 60% of itself."}, "notes": ["Our DFT code projects the states on free atoms' orbitals, made orthogonal by Löwdin's method, and our own script averages over energy, so counts and shares are approximate.", "A shell's centre is the mean energy of the middle 80% of its filled states, over all its element's atoms, and its marks are the means around their 10% and 90% points. Its count includes its share of the bonds, so a formally empty shell has one too.", "What a shell has below the lowest energy that is counted, as in the 2s bands of N, O and F, is left out, so its count can be short.", "Energies are from the valence-band top, and states are counted down to −12 eV. A shell may have gaps between its marks, so its centre is a mean and needn't be a level. Weight in a distant band can pull a mark far out, and the centre too.", "The U lowers the filled states of the shell that it acts on and raises the empty ones, so these figures depend on its size.", "The shares of the highest filled and the lowest empty state are means over any states that are degenerate with them. Those within 0.3 eV can differ, since a flatter band nearby can outweigh that state.", "The rest of the states lies in shells that aren't named, such as most elements' outer s, or in no orbital, as between the atoms. At the lowest empty state it is so large that the named shells are a poor description. Most metals' empty p shells aren't projected on, so their neighbours' counts and shares take in part of that weight.", "The remaining notes are on the crystal's structure and ground state.", "In our tests on oxides of divalent Mn or Ni, the gap in r²SCAN with a U was mostly too narrow, by up to 1.8 eV.", "r²SCAN+U+rVV10 can choose the wrong magnetic order, or give one to a crystal that really has none."], "caution": "The crystal's structure or ground state is in some doubt; see the notes after the results.", "values": {"filled_shells": {"N 2p": {"electrons_per_atom": 3.8, "centre_eV": -7.36, "lower_mark_eV": -9.7, "upper_mark_eV": -2.7}, "H 1s": {"electrons_per_atom": 0.4, "centre_eV": -7.76, "lower_mark_eV": -9.5, "upper_mark_eV": -4.3}, "Mn 3d": {"electrons_per_atom": 5.2, "centre_eV": -2.2, "lower_mark_eV": -4.1, "upper_mark_eV": -0.1}, "O 2p": {"electrons_per_atom": 5.1, "centre_eV": -5.1, "lower_mark_eV": -8.3, "upper_mark_eV": -2.1}, "Cl 3p": {"electrons_per_atom": 5.7, "centre_eV": -2.01, "lower_mark_eV": -3.3, "upper_mark_eV": -1.1}}, "shares_within_0.3_eV_of_the_valence_band_top_percent": {"Mn 3d": 45, "Cl 3p": 37, "O 2p": 7, "N 2p": 7, "H 1s": 1, "the rest": 4}, "shares_within_0.3_eV_of_the_conduction_band_bottom_percent": {"Mn 3d": 28, "H 1s": 26, "N 2p": 3, "Cl 3p": 2, "O 2p": 1, "the rest": 39}, "shares_of_the_highest_filled_state_percent": {"Mn 3d": 44, "Cl 3p": 37, "N 2p": 9, "O 2p": 6, "H 1s": 1, "the rest": 4}, "shares_of_the_lowest_empty_state_percent": {"H 1s": 37, "Mn 3d": 4, "N 2p": 3, "Cl 3p": 1, "O 2p": 1, "the rest": 54}}, "structure": {"cell": {"a": 5.433, "b": 13.735, "c": 11.071, "beta": 116.49}, "sites": [["N", "4e", 0.0193, 0.0157, 0.2853], ["N", "4e", 0.0185, 0.5751, 0.7196], ["H", "4e", 0.0763, 0.0651, 0.8845], ["H", "4e", 0.0898, 0.1279, 0.7572], ["H", "4e", 0.0937, 0.7091, 0.1311], ["H", "4e", 0.1198, 0.0009, 0.3866], ["H", "4e", 0.1825, 0.5284, 0.2369], ["H", "4e", 0.2063, 0.2162, 0.4753], ["H", "4e", 0.2469, 0.7467, 0.459], ["H", "4e", 0.2175, 0.5985, 0.7482], ["H", "4e", 0.3468, 0.6459, 0.4289], ["Mn", "4e", 0.222, 0.1517, 0.2401], ["O", "4e", 0.0879, 0.2275, 0.3791], ["O", "4e", 0.1846, 0.6824, 0.4191], ["Cl", "4e", 0.3392, 0.6127, 0.0555], ["Cl", "4e", 0.3551, 0.0504, 0.0947], ["Cl", "4e", 0.3911, 0.1885, 0.6944]], "relaxed_in": "r²SCAN+U+rVV10 (U = 1.7 eV on Mn)", "starting_structure": "a measured one from the Crystallography Open Database"}, "ground_state": {"method": "r²SCAN+U+rVV10", "program": "our DFT code", "energy_above_hull_meV_per_atom": 83, "magnetic_order": "antiferromagnetic", "kind_of_order_is_decided_in_this_method": false}, "notes_on_the_results": {"notes": ["The remaining notes are on the crystal's structure and ground state.", "The magnetic order is undecided, since the lowest states are too close to rank with confidence.", "The gap depends on the order: in r²SCAN+U+rVV10 and on the same k-points, another state, with a net moment of 2.5 μB per formula unit, has a gap that is 0.20 eV narrower."]}, "run_times": {"this_property": ["Our DFT code, r²SCAN+U+rVV10 single point with density of states (68 atoms, 45 k-points, 240-point k-mesh for the density of states, spin-polarised): 8.8 min on 16 vCPUs (AMD EPYC)."]}}